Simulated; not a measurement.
{"what": "The passage of one Au atom through monolayer 1T-HfSe₂ with no defect.", "series": ["Metals through monolayer 1T-HfSe₂ with no defect (the metal changes)", "Au through openings in monolayer 1T-HfSe₂ (the opening changes)", "Au through sheets with no defect (the sheet changes)"], "method": "Plane-wave PAW DFT in our DFT code, with a smooth cutoff about 450 eV, Gaussian smearing of 0.01 eV, a dipole correction and a search for lower electronic states at each minimum and top. Structures, and every value that names no other method, are from r²SCAN+rVV10 on Γ alone, at its own lattice constant. The values of HSE06+rVV10, rev-vdW-DF2, RPBE are single points at those structures, and not their own minima or saddles. HSE06's rVV10 has our DFT code's own fitted damping. RPBE has no dispersion. Each value under energies includes the change that r²SCAN+rVV10 gave on a Γ-centred 3×3 k-mesh. The periodic cell is neutral, with one guest, and the sheet free-standing, with no substrate, metal film or field. Energies are static, with no zero-point or thermal terms, and with collinear spin and no spin–orbit coupling.", "search": "The learned potential PET-MAD-S 1.6 proposed the structures: it dropped the atom on up to ten spots of each face (or of one, where they're alike) and put it at 16 random places in the sheet, all within 2.5 Å of the cell's middle, and relaxed 6 ways through, of which 1 had its minima relaxed in DFT. The minima and tops given here were then relaxed in r²SCAN+rVV10, with every atom free and the cell fixed, the tops by a climbing elastic band. The atom was also dropped on any of the usual sites that those lacked in r²SCAN+rVV10 itself. The path is the lowest over all those hops, which may be joined through copies by symmetry. Hops that looked far lower than the highest weren't climbed. No path was tried on which the atom stays behind in place of one of the sheet's, so a lower route may exist. The landings and the path were chosen on the coarser k-mesh. In choosing the deepest minimum, one more within 0.15 eV of the lowest was also compared on the finer one.", "lab_check": "The barriers are unchecked, as we found no measured one for a metal's passage through a known opening. Against related measurements, mostly on supported sheets or bulk crystals, r²SCAN+rVV10 missed two of our marks. Taking a top under the free atom's energy plus 0.3 eV as passable, it gave 4 of 5 reported outcomes (3 of them inferred with DFT's help), but not the only one that was blocked, Au at bilayer silica. For K on graphene it gave a binding 46% (0.46 eV) stronger, and a height just over 7% lower, than those on graphite, against marks of 25% and 7%. It met our marks on 6 bond lengths in graphene's holes (1.2% off on average; 4 are EXAFS fits of N-doped carbon powders) and on adatoms' sites and magnetism (5 of 6 right, but not Co's site).", "known_errors": "The search can miss a lower path or minimum. A second one, with other random starts and twice the effort, moved 5 of 58 random cases' barriers by over 0.1 eV: one down by 0.4 eV (53%), and four up by 8 to 14%. Another learned potential led DFT to a barrier over 0.1 eV lower in 2 of 27 (by 4 to 5%), and to such a deeper minimum in 1 of 28 (by 7% of its binding). Cells about twice as large moved 10 barriers by 0.05 eV on average (1.5% of their mean, but 45% of the smallest), and their binding energies by up to 7%, though the cases that depend most on the k-mesh weren't among them. In 4 cases VASP, on the same structures, differed by up to 0.02 eV in the barrier (at most 8%) and up to 0.13 eV in the binding energy (29% of that one).", "definitions": "A minimum counts if the guest has pulled none of the sheet's atoms from its place, or else only where no other was found. A landing is the lowest such one that an atom dropped from that side relaxed into, which can lie within the sheet, or at which the proposed paths stopped at over 2.1 Å from the middle on that side, if the way from there has the same top. A barrier is the path's top over that landing, so it leaves out the energy to get away again afterwards. The binding energy is the free atom's and the empty sheet's, less that of the deepest minimum that counts, which needn't lie on the path. A height is over the sheet's middle plane, as that lies about the atom. The solid metal is fcc Au.", "doubts": ["Some of these results are doubtful; see the notes after them."], "empty_sheet": {"cell": "Hf16Se32", "unstrained_lattice_constant_A": 3.755, "faces_are_alike": true, "widest_straight_channel_radius_to_the_nuclei_A": 1.24, "cell_moment_muB": {"r²SCAN+rVV10": 0.0, "HSE06+rVV10": 0.0, "rev-vdW-DF2": 0.0, "RPBE": 0.0}, "highest_filled_and_lowest_empty_level_from_the_upper_vacuum_eV": {"r²SCAN+rVV10": [-5.88, -4.96], "HSE06+rVV10": [-6.13, -4.84]}}, "free_atom_moment_muB": {"r²SCAN+rVV10": 1.0, "HSE06+rVV10": 1.0, "rev-vdW-DF2": 1.0, "RPBE": 1.0}, "energies": {"barrier_from_above_eV": {"r²SCAN+rVV10": 1.7, "HSE06+rVV10": 1.7, "rev-vdW-DF2": 1.53, "RPBE": 1.65}, "binding_energy_eV": {"r²SCAN+rVV10": 1.51, "HSE06+rVV10": 1.43, "rev-vdW-DF2": 1.42, "RPBE": 0.54}, "top_over_the_free_atom_eV": {"r²SCAN+rVV10": 0.27, "HSE06+rVV10": 0.47, "rev-vdW-DF2": 0.08, "RPBE": 1.07}, "top_over_the_deepest_minimum_eV": {"r²SCAN+rVV10": 1.78, "HSE06+rVV10": 1.9, "rev-vdW-DF2": 1.51, "RPBE": 1.61}, "deepest_minimum_over_the_solid_metal_eV": {"r²SCAN+rVV10": 2.31}, "top_over_the_solid_metal_eV": {"r²SCAN+rVV10": 4.08}}, "rates": {"about": "log₁₀ of the passages a second of an atom at the upper landing, by Arrhenius's law with an assumed, and not calculated, attempt frequency of 10¹³ per second. It leaves out getting away on the far side, and the atom's leaving by easier ways.", "at_100_C": {"r²SCAN+rVV10": -10.0, "HSE06+rVV10": -10.0, "rev-vdW-DF2": -7.7, "RPBE": -9.3, "spread_in_decades": 2.3}, "at_400_C": {"r²SCAN+rVV10": 0.3, "HSE06+rVV10": 0.3, "rev-vdW-DF2": 1.5, "RPBE": 0.6, "spread_in_decades": 1.3}}, "landing_from_above": {"height_A": 1.83, "nearest_neighbours_A": {"Se": [2.42, 2.42], "Hf": [2.73, 3.12, 3.13]}, "guest_hirshfeld_moment_muB": 0.02, "guest_bader_charge_e": -0.24, "sheet_bonds_opened": ["Hf–Se from 2.67 to 3.56 Å", "Hf–Se from 2.67 to 3.63 Å"], "largest_move_of_a_sheet_atom_A": 0.69, "cell_moment_muB": {"r²SCAN+rVV10": 1.0, "HSE06+rVV10": 1.0, "rev-vdW-DF2": 1.0, "RPBE": 1.0}, "about_the_moments": "On the finer k-mesh r²SCAN+rVV10 gives the cell 0.08 μB, so these moments, and the splitting of any levels, come partly from the coarser one.", "highest_filled_and_lowest_empty_level_from_the_upper_vacuum_eV": {"r²SCAN+rVV10": [-5.0, -4.85], "HSE06+rVV10": [-5.05, -4.73]}}, "deepest_minimum": {"height_A": 1.85, "nearest_neighbours_A": {"Se": [2.5, 2.5, 2.5], "Hf": [2.9, 2.9, 2.9]}, "guest_hirshfeld_moment_muB": 0.04, "guest_bader_charge_e": -0.23, "largest_move_of_a_sheet_atom_A": 0.36, "cell_moment_muB": {"r²SCAN+rVV10": 1.0, "HSE06+rVV10": 1.0, "rev-vdW-DF2": 1.0, "RPBE": 1.0}, "about_the_moments": "On the finer k-mesh r²SCAN+rVV10 gives the cell 0.56 μB, so these moments, and the splitting of any levels, come partly from the coarser one.", "highest_filled_and_lowest_empty_level_from_the_upper_vacuum_eV": {"r²SCAN+rVV10": [-5.14, -4.96], "HSE06+rVV10": [-5.2, -4.84]}}, "top_of_the_path": {"height_A": -0.11, "nearest_neighbours_A": {"Se": [2.44, 2.53], "Hf": [2.63, 2.65, 2.94]}, "guest_hirshfeld_moment_muB": 0.01, "guest_bader_charge_e": -0.33, "sheet_bonds_opened": ["Hf–Se from 2.67 to 4.02 Å", "Hf–Se from 2.67 to 4.58 Å"], "largest_move_of_a_sheet_atom_A": 1.05, "cell_moment_muB": {"r²SCAN+rVV10": 1.0, "HSE06+rVV10": 1.0, "rev-vdW-DF2": 1.0, "RPBE": 1.0}, "about_the_moments": "On the finer k-mesh r²SCAN+rVV10 gives the cell 0.78 μB, so these moments, and the splitting of any levels, come partly from the coarser one.", "highest_filled_and_lowest_empty_level_from_the_upper_vacuum_eV": {"r²SCAN+rVV10": [-5.05, -4.91], "HSE06+rVV10": [-5.1, -4.79]}, "energy_of_bending_the_sheet_alone_eV": 2.89}, "path": {"about": "From above to below, in r²SCAN+rVV10, without the finer mesh. Energies count from the landing from above, and the images' include the smearing's entropy.", "steps": [{"minimum_eV": 0.0, "height_A": 1.83, "nearest_neighbours_A": {"Se": [2.42, 2.42], "Hf": [2.73, 3.12, 3.13]}}, {"hop": "climbed", "top_eV": 0.1, "images_height_A": [1.83, 1.81, 1.81, 1.82, 1.85], "images_eV": [0.0, 0.02, 0.08, 0.1, 0.09], "images_cell_moment_muB": [1.0, 1.0, 1.0, 1.0, 1.0]}, {"minimum_eV": 0.09, "height_A": 1.85, "nearest_neighbours_A": {"Se": [2.5, 2.5, 2.5], "Hf": [2.9, 2.9, 2.9]}}, {"hop": "climbed", "images_height_A": [1.85, 1.95, 1.66, 0.8, -0.11, -1.12, -1.81, -1.94, -1.85], "images_eV": [0.09, -0.04, 0.21, 0.98, 1.46, 0.8, 0.05, -0.04, 0.09], "images_cell_moment_muB": [1.0, 1.0, 1.0, 1.0, 1.0, 1.0, 1.0, 1.0, 1.0], "its_dips_relaxed": [{"minimum_eV": -0.05, "height_A": 1.96, "nearest_neighbours_A": {"Se": [2.37, 2.45], "Hf": [2.74, 3.11]}}, {"minimum_eV": -0.05, "height_A": -1.96, "nearest_neighbours_A": {"Se": [2.37, 2.45], "Hf": [2.74, 3.12]}}]}, {"minimum_eV": 0.09, "height_A": -1.85, "nearest_neighbours_A": {"Se": [2.5, 2.5, 2.5], "Hf": [2.9, 2.9, 2.9]}}, {"hop": "a copy of another by symmetry", "top_eV": 0.1, "images_height_A": [-1.85, -1.82, -1.81, -1.81, -1.83], "images_eV": [0.09, 0.1, 0.08, 0.02, 0.0], "images_cell_moment_muB": [1.0, 1.0, 1.0, 1.0, 1.0]}, {"minimum_eV": 0.0, "height_A": -1.83, "nearest_neighbours_A": {"Se": [2.42, 2.42], "Hf": [2.73, 3.12, 3.13]}}]}, "structures": {"about": "Cartesian positions in Å, from r²SCAN+rVV10, of the guest and of 24 of the sheet's atoms about its way.", "cell": [[15.019, 0.0, 0.0], [-7.51, 13.007, 0.0], [0.0, 0.0, 17.0]], "empty": ["Hf -0.94 1.63 0.00", "Se 0.94 0.54 1.56", "Se -0.94 -0.54 -1.55", "Se -0.94 3.79 1.56", "Se -2.82 2.71 -1.56", "Hf 0.94 -1.63 0.00", "Se 2.82 -2.71 1.55", "Se 0.94 -3.79 -1.56", "Hf 2.81 1.63 0.00", "Se 4.69 0.54 1.56", "Se 2.82 -0.54 -1.56", "Hf 0.94 4.88 0.00", "Se 2.82 3.79 1.55", "Se 0.94 2.71 -1.56", "Hf 4.69 -1.62 0.00", "Se 4.69 2.71 -1.56", "Se -4.69 -2.71 1.56", "Hf -4.69 1.62 0.00", "Se -2.82 0.54 1.56", "Se -4.69 -0.54 -1.56", "Hf -0.94 -4.88 0.00", "Hf -2.82 -1.62 0.00", "Se -0.94 -2.71 1.56", "Se -2.82 -3.79 -1.55"], "landing_from_above": ["Au -0.95 0.29 1.92", "Hf -0.93 1.85 -0.32", "Se 1.46 0.44 1.92", "Se -0.94 -0.59 -1.39", "Se -0.93 3.73 1.45", "Se -2.89 2.71 -1.64", "Hf 0.95 -1.55 0.25", "Se 2.93 -2.80 1.61", "Se 0.93 -3.71 -1.46", "Hf 2.95 1.64 -0.04", "Se 4.76 0.53 1.51", "Se 2.73 -0.56 -1.49", "Hf 0.99 4.95 -0.06", "Se 2.82 3.81 1.50", "Se 1.02 2.72 -1.66", "Hf 4.72 -1.65 -0.05", "Se 4.70 2.73 -1.64", "Se -4.81 -2.80 1.61", "Hf -4.83 1.63 -0.02", "Se -3.37 0.42 1.95", "Se -4.61 -0.56 -1.48", "Hf -0.94 -4.87 0.01", "Hf -2.84 -1.55 0.26", "Se -0.94 -2.82 1.71", "Se -2.81 -3.71 -1.46"], "deepest_minimum": ["Au -0.94 -0.54 2.02", "Hf -0.93 1.67 0.14", "Se 1.21 0.70 1.74", "Se -0.94 -0.54 -1.38", "Se -0.94 3.84 1.63", "Se -2.74 2.70 -1.52", "Hf 0.97 -1.65 0.15", "Se 2.86 -2.74 1.63", "Se 0.96 -3.72 -1.52", "Hf 2.85 1.65 -0.11", "Se 4.72 0.57 1.49", "Se 2.77 -0.60 -1.52", "Hf 0.95 4.90 0.01", "Se 2.86 3.80 1.49", "Se 0.87 2.69 -1.52", "Hf 4.71 -1.62 0.00", "Se 4.69 2.71 -1.67", "Se -4.74 -2.74 1.62", "Hf -4.73 1.65 -0.12", "Se -3.09 0.69 1.73", "Se -4.64 -0.60 -1.52", "Hf -0.94 -4.92 -0.11", "Hf -2.85 -1.64 0.15", "Se -0.93 -3.02 1.73", "Se -2.84 -3.72 -1.52"], "top_of_the_path": ["Au -0.16 -0.24 -0.17", "Hf -1.34 2.06 -0.73", "Se 1.14 0.33 1.92", "Se -1.45 -0.27 -2.25", "Se -1.03 3.68 1.28", "Se -3.24 3.03 -1.98", "Hf 1.47 -2.07 0.79", "Se 3.30 -3.03 2.11", "Se 1.08 -3.72 -1.22", "Hf 2.76 1.51 0.19", "Se 4.77 0.54 1.72", "Se 2.80 -0.78 -1.16", "Hf 0.95 4.88 -0.12", "Se 2.73 3.79 1.57", "Se 1.06 2.65 -1.62", "Hf 4.91 -1.69 0.22", "Se 4.62 2.63 -1.45", "Se -4.59 -2.63 1.42", "Hf -4.89 1.69 -0.16", "Se -2.78 0.74 1.15", "Se -4.88 -0.50 -1.74", "Hf -0.93 -4.86 0.09", "Hf -2.83 -1.47 -0.33", "Se -1.04 -2.63 1.54", "Se -2.71 -3.82 -1.61"]}, "notes_on_the_results": {"doubts": ["The finer k-mesh moved r²SCAN+rVV10's binding energy from 1.79 to 1.51 eV, so it probably depends on the cell's size too. On that mesh the guest leaves a band partly filled, which at this coverage costs an energy that a lone atom wouldn't pay."]}, "run_times": ["relaxation with r²SCAN+rVV10 in our DFT code (3 atoms): 8 s on 8 vCPUs (AMD EPYC).", "starting structures, relaxed by the learned potential PET-MAD-S 1.6 (48 atoms): 27 s on 4 vCPUs (AMD EPYC).", "r²SCAN+rVV10 relaxations in our DFT code, with searches for lower electronic states, 11 runs (48 to 49 atoms): 54 to 231 s each on 16 vCPUs (AMD EPYC, AMD EPYC 9755).", "a search for resting places and paths, by the learned potential PET-MAD-S 1.6 (49 atoms): 441 s on 8 vCPUs (Intel Xeon).", "r²SCAN+rVV10 climbing elastic band in our DFT code, with a search for lower electronic states at its top, 2 runs (49 atoms): 620 to 1,237 s each on 16 vCPUs (AMD EPYC).", "single points in our DFT code, with searches for lower electronic states, by r²SCAN+rVV10, rev-vdW-DF2, RPBE, 6 runs (1 to 49 atoms): 32 to 1,192 s each on 16 vCPUs (AMD EPYC).", "HSE06+rVV10 single point in our DFT code, started from r²SCAN+rVV10's, with searches for lower electronic states, 4 runs (1 to 49 atoms): 14 to 49 s each on one H200.", "HSE06+rVV10 single point in our DFT code, started from r²SCAN+rVV10's, with searches for lower electronic states (49 atoms): 42 s on one H100.", "single points in our DFT code, with searches for lower electronic states, by r²SCAN+rVV10 (48 atoms): 62 s on 16 vCPUs (AMD EPYC).", "r²SCAN+rVV10 relaxation of the solid metal in our DFT code (1 atoms): 7 s on 8 vCPUs (AMD EPYC)."]}